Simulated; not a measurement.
{"material": "A monolayer of SnS, of SnS's type, at −2% biaxial strain", "series": ["A monolayer of SnS: the biaxial strain changes"], "method": "Plane-wave PAW DFT in VASP, with static nuclei and a dipole correction, for a free-standing layer. It's relaxed in r²SCAN+rVV10 at 500 eV and 10×10 k-points, and everything is relaxed again in each of r²SCAN, PBEsol and LDA. The strain is from each method's own relaxed lattice (positive is tensile), and is held. No larger cell was tried, so an antipolar or other form could lie lower. HSE06 gives single points on the r²SCAN+rVV10 structures, at 350 eV and 8×8 k-points. Levels are generalised Kohn–Sham ones, on the mesh and the lines of symmetry, or for HSE06 on its mesh and at the main method's edges and valleys. Spin–orbit coupling is left out unless it's named, and starts with spin were tried in r²SCAN+rVV10. The layer's type of structure is assumed, and it may never have been made in that form. The polar form is tested by shaking it and relaxing it again without symmetry, in one cell. A reversal is the same in every cell, on the polar form's lattice. Its path is a climbing-image elastic band without symmetry, by way of the lowest of several forms that lie midway between the polarities. Any other of those that lies under that band's top gets a band too, and the lowest top, to within 1%, is the barrier. It's tested for a lower way beside it, by its curvatures or, if it's a midway form, by a shake. HSE06's barrier is only the highest of its energies at the summits and wells of r²SCAN+rVV10's path, and not its own saddle's. Real layers switch by nuclei and moving walls, so the barrier gives no coercive field or Curie temperature. The FFT grids are set by hand, so that compared runs share them, and VASP warns wherever one is under its accurate size.", "definitions": "The layer has two puckered planes, in a rectangular cell of 4 atoms. Its polar shift is the metals' along x (armchair), against the chalcogens that they face across the layer. The polarisation is the dipole per area, from Berry phases on the straight way from no shift, and the effective charge is a metal's share of that dipole over the shift. The barrier is the top of the path over the polar form, with that form's lattice held.", "known_errors": ["Against measurements, r²SCAN+rVV10's mean absolute error, as a share of their mean, is 0.4% for lattice constants (16 values; 8% in changes between like cases, with 15 of 16 the right way; mark met); 21% for polar displacements in the types of NbOI₂ and CuInP₂S₆ (8 values, mostly too low; 33% in changes between like cases, with 5 of 5 the right way; mark missed); 5% for the metals' pairing in NbOI₂'s type (3 values, mostly too high; 16% in changes between like cases, with 3 of 3 the right way; mark met); and it's right on whether one cell is polar, antipolar or centred for 17 of 17 compounds (mark met). The marks are our own, and were set beforehand. Nearly all those measurements are of bulk crystals, and some at room temperature. They don't include the lattices of SnS, SnSe, GeS or GeSe, on which the methods differ far more.", "Polarisations and barriers weren't checked against measurements. In an early sample of these monolayers, r²SCAN+rVV10's barriers differ from the RPA's by 4.6% (4 cases, mostly above, and 8% at worst). A barrier depends steeply on the lattice. Repeats with other shakes and four times the search found no lower form, and moved the relaxed barriers by up to 0.2 meV a cell in SnS, GeSe and In₂Se₃, and 2.5 meV (0.9%) in CuInP₂S₆.", "In an early sample, Quantum ESPRESSO differs from VASP by 0.1% (2 cases, mostly below, and 0.8% at worst) in the polarisation, and 3.0% (2 cases, and 47% at worst) in the barrier. Each such percentage is the sum of the differences' sizes over the sum of the values'. A later case can differ by more than the sample's worst.", "Band edges and gaps weren't checked against measurements. These methods' gaps, HSE06's included, are usually under a free layer's quasiparticle gap."], "doubts": ["Some of these results are doubtful; see the notes after them."], "verdict": {"r²SCAN+rVV10": "The polar form is a local minimum.", "r²SCAN": "The polar form is a local minimum.", "PBEsol": "It has no polar well of 0.1 meV a cell or more.", "LDA": "It has no polar well of 0.1 meV a cell or more.", "methods_agree_on_whether_it_has_a_stable_polar_form": "no"}, "form_relaxed_from_a_polar_start": {"r²SCAN+rVV10": {"lattice_A": [4.249, 3.885], "thickness_A": 3.05, "polar_shift_A": 0.369}, "r²SCAN": {"lattice_A": [4.395, 3.868], "thickness_A": 3.01, "polar_shift_A": 0.452}, "PBEsol": {"lattice_A": [4.006, 3.964], "thickness_A": 2.99, "polar_shift_A": 0.003}, "LDA": {"lattice_A": [3.947, 3.921], "thickness_A": 3.06, "polar_shift_A": -0.001}, "r²SCAN+rVV10_bonds_A": ["Sn: 1 S at 2.57, 2 S at 2.67, 2 S at 3.20"], "tension_along_x_and_y_N_per_m": {"r²SCAN+rVV10": [-0.65, -1.21], "r²SCAN": [-0.63, -1.21], "PBEsol": [-0.79, -1.05], "LDA": [-0.6, -0.77]}, "polarisation_pC_per_m": {"r²SCAN+rVV10": 322.0, "r²SCAN": 374.0, "HSE06": 321.0}, "effective_charge_e": {"r²SCAN+rVV10": 4.5, "r²SCAN": 4.4, "HSE06": 4.5}, "gap_eV": {"r²SCAN+rVV10": 1.685, "r²SCAN": 1.773, "PBEsol": 1.135, "PBEsol with spin–orbit coupling": 1.126, "LDA": 1.083, "HSE06": 2.042}, "valence_and_conduction_edges_against_the_vacuum_above_eV": {"r²SCAN+rVV10": [-4.823, -3.138], "r²SCAN": [-4.901, -3.128], "PBEsol": [-4.4, -3.265], "PBEsol with spin–orbit coupling": [-4.404, -3.278], "LDA": [-4.628, -3.544], "HSE06": [-4.959, -2.916]}, "their_places": {"r²SCAN+rVV10": ["0.74 of the way from Γ to X", "Γ"], "PBEsol with spin–orbit coupling": ["0.75 of the way from Γ to X", "Γ"], "HSE06": ["0.75 of the way from Γ to X", "0.81 of the way from Γ to Y"]}}, "other_forms'_energies_on_that_lattice_meV_per_cell": {"with no polar shift": {"r²SCAN+rVV10": 77.72, "r²SCAN": 163.59, "PBEsol": 0.0, "LDA": 0.0, "HSE06": 74.93}, "with the shift turned along y": {"r²SCAN+rVV10": 76.82, "r²SCAN": 161.22}, "with the cell's two metals shifted opposite ways": {"r²SCAN+rVV10": 54.07, "r²SCAN": 82.4, "PBEsol": "relaxes to no shift", "LDA": "relaxes to no shift"}, "relaxed from a start with the two planes slid opposite ways, and the metals close together between the chalcogens": {"r²SCAN+rVV10": 454.88, "r²SCAN": 379.84, "PBEsol": 472.43, "LDA": 521.2}}, "reversal_with_the_lattice_held": {"barrier_meV_per_cell": {"r²SCAN+rVV10": 63.75, "r²SCAN": 123.29, "HSE06": 61.27}, "methods_agree_that_the_top_is_above_the_polar_form": "yes", "route": {"r²SCAN+rVV10": "By the form with the cell's two metals shifted opposite ways, with a top on each side of that.", "r²SCAN": "By the form with the cell's two metals shifted opposite ways, with a top on each side of that."}, "r²SCAN+rVV10_path": {"note": "The second half is the first one's image.", "distance_over_all_atoms_A": [0.0, 0.12, 0.26, 0.38, 0.47, 0.6], "energy_meV_per_cell": [0.0, 14.8, 50.2, 63.7, 60.0, 54.1], "polar_shift_A": [0.37, 0.3, 0.19, 0.1, 0.05, 0.0], "bonds_at_the_top_A": ["Sn: 1 S at 2.55, 1 S at 2.85, 1 S at 2.87, 1 S at 2.96, 1 S at 2.98", "Sn: 1 S at 2.56, 2 S at 2.72, 2 S at 3.12"], "largest_force_left_at_the_top_eV_per_A": 0.013}}, "r²SCAN+rVV10_structure_relaxed_from_a_polar_start": {"cell_A": [[4.2492, 0.0, 0.0], [0.0, 3.8854, 0.0], [0.0, 0.0, 17.0]], "fractional_positions": {"Sn": "0.0888 0.0000 0.5896; 0.5888 0.5000 0.4104", "S": "0.5021 0.5000 0.5603; 0.0021 0.0000 0.4397"}}, "notes_on_the_results": {"doubts": ["In PBEsol and LDA the form with slid planes has little or no gap, so its energy depends more on the k-mesh."]}, "run_times": ["r²SCAN+rVV10 relaxation in VASP, 3 runs (4 atoms): 385 to 1,069 s each on 16 vCPUs (AMD EPYC).", "r²SCAN+rVV10 relaxation in VASP, 6 runs (4 atoms): 411 to 1,038 s each on 8 vCPUs (AMD EPYC, Intel Xeon).", "r²SCAN+rVV10 single point and bands in VASP (4 atoms): 95 s on 16 vCPUs (Intel Xeon).", "r²SCAN+rVV10 elastic band in VASP (4 atoms): 1,051 s on 32 vCPUs (AMD EPYC).", "r²SCAN+rVV10 Berry phases in VASP (4 atoms): 524 s on 16 vCPUs (AMD EPYC).", "r²SCAN relaxation in VASP, 6 runs (4 atoms): 175 to 509 s each on 8 vCPUs (AMD EPYC, Intel Xeon).", "r²SCAN single point and bands in VASP (4 atoms): 90 s on 16 vCPUs (AMD EPYC).", "r²SCAN relaxation in VASP, 2 runs (4 atoms): 446 to 499 s each on 16 vCPUs (AMD EPYC).", "r²SCAN elastic band in VASP (4 atoms): 2,677 s on 32 vCPUs (Intel Xeon).", "r²SCAN Berry phases in VASP (4 atoms): 316 s on 16 vCPUs (AMD EPYC).", "PBEsol relaxation in VASP, 6 runs (4 atoms): 55 to 409 s each on 8 vCPUs (AMD EPYC, Intel Xeon).", "PBEsol single point and bands in VASP (4 atoms): 61 s on 16 vCPUs (Intel Xeon).", "PBEsol single point and bands with spin–orbit coupling in VASP (4 atoms): 166 s on 32 vCPUs (AMD EPYC).", "LDA relaxation in VASP, 6 runs (4 atoms): 31 to 416 s each on 8 vCPUs (AMD EPYC, Intel Xeon).", "LDA single point and bands in VASP (4 atoms): 69 s on 16 vCPUs (AMD EPYC).", "HSE06 single point in VASP, 4 runs (4 atoms): 367 to 1,239 s each on 32 vCPUs (AMD EPYC, Intel Xeon).", "r²SCAN+rVV10 single points with spin in VASP (4 atoms): 532 s on 16 vCPUs (AMD EPYC).", "r²SCAN+rVV10 single points with spin in VASP (4 atoms): 484 s on 8 vCPUs (AMD EPYC).", "HSE06 Berry phases in VASP (4 atoms): 1,071 s on 16 vCPUs (AMD EPYC)."]}